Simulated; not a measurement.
{"material": "amorphous Al₀.₉Sm₀.₁O₁.₅ on GaN", "family": "amorphous insulators on GaN and silicon carbide", "design": {"channel": "GaN", "host": "Al", "guest": "Sm", "share": 0.1, "nitrogen": 0}, "what": "one cell of amorphous Al₀.₉Sm₀.₁O₁.₅", "formula": "Al43Sm5O72", "method": "Quenched from the melt with the learned potential PET-MAD, which also gave the vibrations, and relaxed with its cell in r²SCAN (our DFT code). The gap with vibrations is from one snapshot, so its difference from the gap at rest is noisy. A gap is at Γ. It passes over one filled level for every 20 anions, and up to as many empty ones that are spread over fewer than ten atoms. Our DFT code is version 0.2.0, and VASP is version 6.6.1, in our patched build r10. PET-MAD gives forces in two ways, as the gradient of its energy and by a quicker direct prediction, which needn't agree with it. This cell was quenched with the gradient, and the glasses in the method's own check against measurements with the direct forces. The optical permittivity is from r²SCAN in VASP.", "check_against_measurements": {"summary": "Barriers for holes were compared with 18 photoemission values from three groups, mostly of simple oxides on GaN. A change of insulator within one group's values was 0.63 eV off, against 1.03 eV for predicting no change, but among the metal oxides alone it was hardly better than predicting no change. Barriers for electrons failed the same check (1.6 eV off, no better than no change), and oxynitrides, the interface's own dipole and the other properties are unchecked.", "properties": {"barrier for holes": {"bar": "missed, with an error in a change of 0.63 eV, where 0.5 was allowed and predicting no change gives 1.03", "least_change_taken_as_resolved": "0.65 eV"}}, "failed": {"barrier for electrons": "an error in a change of 1.63 eV, against a bar of 0.50 and 1.60 for predicting no change"}}, "known_limit": "Against 12 measured cases on GaN and SiC, ten of this method's conduction edges were within about 0.8 eV, as often high as low. MgO's was about 3 eV too low, and that of an oxide of Al and Ti 1.5 eV too high. So a change in the barrier for electrons between insulators was no better than predicting none. Where our DFT code holds a lanthanide's 4f shell in the core, it uses pslibrary's PAW files with an added f projector. That projector was set by agreement with VASP, so a repeat in VASP isn't wholly independent.", "caveats": ["The learned potential treated Sm as Y. DFT has Sm with its 4f shell in the core, so the edges leave out any 4f levels.", "By our own rule, a cell is partly crystallised if its cations' strongest Bragg peak is over half a perfect crystal's. Glassy ones have 0.15 to 0.4 of it, and some lie between.", "The hybrid's gaps of these glasses can miss those of real films by about 2 eV either way. Silica's is 9.9 eV against a measured 8.9 (Afanas'ev and Stesmans, 2000), and MgO's barriers on GaN are 2.3 eV for holes and 0.1 for electrons, against a measured 1.2 and 2.8 (Supardan and colleagues, 2019)."], "quench_ps": 13.8, "partly_crystallised": false, "density_g_cm3": 3.708, "optical_permittivity_zz": 2.936, "gap_ev": {"r2scan": 4.43, "hse06": 5.472, "dielectric_dependent_pbe0": 7.11, "dielectric_dependent_pbe0_with_vibrations": 6.752}, "cations": {"Al": {"anions_around": 4.558, "median_bond_angstrom": 1.809}, "Sm": {"anions_around": 7.4, "median_bond_angstrom": 2.412}}, "largest_force_left_ev_angstrom": 0.047, "structure_from_learned_potential": {"lattice_angstrom": [[11.073, 0.0, 0.0], [0.0, 11.073, 0.0], [0.0, 0.0, 11.073]], "sites_fractional": [["O", 0.5926, 0.0155, 0.002], ["Al", 0.3829, 0.7642, 0.0857], ["O", 0.6215, 0.2351, 0.8769], ["O", 0.8071, 0.6694, 0.9828], ["Al", 0.0582, 0.1905, 0.9475], ["O", 0.7922, 0.3248, 0.294], ["Al", 0.497, 0.4868, 0.1133], ["Sm", 0.1878, 0.5833, 0.2282], ["O", 0.8269, 0.0183, 0.5357], ["Al", 0.2858, 0.2218, 0.8908], ["O", 0.5601, 0.4127, 0.987], ["O", 0.1995, 0.3072, 0.5283], ["O", 0.7375, 0.7937, 0.6114], ["Sm", 0.0883, 0.0668, 0.2902], ["O", 0.4169, 0.7168, 0.24], ["O", 0.93, 0.2818, 0.9421], ["O", 0.8788, 0.6427, 0.2188], ["O", 0.9057, 0.2314, 0.6789], ["Al", 0.5708, 0.9741, 0.1711], ["Al", 0.1135, 0.36, 0.3968], ["O", 0.8468, 0.4445, 0.1131], ["O", 0.3897, 0.8077, 0.9084], ["O", 0.7189, 0.0404, 0.2402], ["O", 0.2947, 0.7975, 0.4551], ["O", 0.2067, 0.016, 0.1384], ["Al", 0.7528, 0.4919, 0.5454], ["Al", 0.4583, 0.2434, 0.3076], ["O", 0.0545, 0.5908, 0.0385], ["Al", 0.9093, 0.9607, 0.8687], ["Al", 0.1972, 0.4956, 0.7478], ["O", 0.8298, 0.9283, 0.0168], ["Al", 0.298, 0.7559, 0.7816], ["O", 0.45, 0.3213, 0.462], ["Al", 0.86, 0.2855, 0.092], ["Al", 0.8793, 0.306, 0.4272], ["O", 0.7598, 0.5582, 0.4025], ["O", 0.2292, 0.7341, 0.0909], ["Al", 0.4158, 0.0617, 0.6876], ["O", 0.9338, 0.1515, 0.1538], ["Al", 0.8557, 0.0086, 0.1555], ["O", 0.4337, 0.6913, 0.7272], ["O", 0.2104, 0.812, 0.6602], ["O", 0.5006, 0.9398, 0.3202], ["Al", 0.4487, 0.9583, 0.9367], ["O", 0.5885, 0.5598, 0.8141], ["Al", 0.243, 0.3307, 0.1511], ["O", 0.4004, 0.222, 0.015], ["Al", 0.1455, 0.6921, 0.9643], ["O", 0.7884, 0.4361, 0.8083], ["Al", 0.6383, 0.0793, 0.8624], ["Al", 0.0062, 0.5104, 0.5985], ["O", 0.7815, 0.0422, 0.8052], ["O", 0.3617, 0.4795, 0.6349], ["O", 0.1495, 0.8373, 0.8879], ["O", 0.7112, 0.2292, 0.0913], ["Al", 0.3503, 0.0981, 0.1219], ["Al", 0.3197, 0.4064, 0.497], ["O", 0.1424, 0.5879, 0.6016], ["O", 0.0797, 0.7057, 0.3623], ["O", 0.5125, 0.0014, 0.7949], ["O", 0.2405, 0.4879, 0.3931], ["O", 0.4209, 0.9242, 0.0992], ["Al", 0.5143, 0.6897, 0.8807], ["Al", 0.1465, 0.7276, 0.5117], ["O", 0.1151, 0.3826, 0.2358], ["O", 0.3894, 0.2039, 0.7511], ["O", 0.0004, 0.9981, 0.7258], ["Al", 0.7997, 0.1128, 0.6617], ["Sm", 0.6261, 0.9972, 0.4626], ["O", 0.2615, 0.0316, 0.6733], ["Al", 0.7722, 0.5009, 0.2521], ["Al", 0.1735, 0.9673, 0.9868], ["Al", 0.2776, 0.9376, 0.5447], ["O", 0.8653, 0.571, 0.6223], ["O", 0.0106, 0.8031, 0.5757], ["O", 0.1794, 0.2503, 0.0295], ["O", 0.216, 0.6265, 0.8372], ["O", 0.9582, 0.9152, 0.2413], ["O", 0.1403, 0.2037, 0.8128], ["O", 0.5577, 0.3777, 0.6853], ["Al", 0.4273, 0.81, 0.3706], ["Al", 0.0598, 0.8508, 0.727], ["O", 0.6015, 0.1877, 0.3906], ["Al", 0.706, 0.7008, 0.4785], ["Al", 0.5811, 0.7017, 0.2377], ["O", 0.9793, 0.4309, 0.463], ["O", 0.0098, 0.2167, 0.4089], ["O", 0.6402, 0.141, 0.6205], ["Al", 0.9162, 0.3448, 0.7933], ["O", 0.644, 0.8183, 0.1501], ["O", 0.9266, 0.8044, 0.8127], ["O", 0.8233, 0.7969, 0.4077], ["O", 0.3047, 0.0425, 0.9316], ["O", 0.3337, 0.4632, 0.1406], ["O", 0.3053, 0.2142, 0.25], ["O", 0.6258, 0.5566, 0.2016], ["O", 0.5759, 0.7407, 0.3974], ["Al", 0.9399, 0.7644, 0.3039], ["Al", 0.9032, 0.5866, 0.0715], ["Al", 0.8675, 0.8651, 0.5481], ["Al", 0.6381, 0.3985, 0.8448], ["O", 0.4407, 0.9824, 0.5479], ["O", 0.0425, 0.436, 0.7389], ["O", 0.6281, 0.5846, 0.5771], ["O", 0.2911, 0.391, 0.8326], ["O", 0.748, 0.3376, 0.5245], ["O", 0.0305, 0.0338, 0.9597], ["O", 0.1628, 0.0111, 0.461], ["Al", 0.5969, 0.2735, 0.5391], ["Al", 0.5075, 0.5605, 0.6725], ["O", 0.4759, 0.6403, 0.0319], ["O", 0.5049, 0.1251, 0.1892], ["Al", 0.5583, 0.2582, 0.037], ["Al", 0.6781, 0.2074, 0.2461], ["Al", 0.7272, 0.8046, 0.0131], ["Al", 0.4056, 0.3532, 0.7313], ["Sm", 0.1029, 0.1437, 0.6244], ["Sm", 0.7779, 0.6679, 0.7804], ["O", 0.6386, 0.7882, 0.8829], ["O", 0.5373, 0.3398, 0.2058]]}, "structure_after_r2scan": {"lattice_angstrom": [[10.916, -0.056, -0.025], [-0.056, 11.279, -0.016], [-0.025, -0.016, 11.145]], "sites_fractional": [["O", 0.5897, 0.0265, 0.01], ["Al", 0.3801, 0.7559, 0.0818], ["O", 0.6243, 0.2417, 0.8764], ["O", 0.8036, 0.6701, 0.9873], ["Al", 0.0601, 0.1843, 0.9587], ["O", 0.794, 0.3276, 0.2906], ["Al", 0.4922, 0.4973, 0.1001], ["Sm", 0.1781, 0.5912, 0.229], ["O", 0.8324, 0.0163, 0.5443], ["Al", 0.2907, 0.2288, 0.8903], ["O", 0.5687, 0.4193, 0.9883], ["O", 0.2015, 0.3083, 0.5245], ["O", 0.7321, 0.7921, 0.6097], ["Sm", 0.0913, 0.064, 0.2941], ["O", 0.4106, 0.7071, 0.2359], ["O", 0.9394, 0.2849, 0.9471], ["O", 0.8848, 0.6418, 0.2184], ["O", 0.9059, 0.2324, 0.6857], ["Al", 0.5587, 0.973, 0.1732], ["Al", 0.1161, 0.3593, 0.3918], ["O", 0.8444, 0.446, 0.1125], ["O", 0.3897, 0.8083, 0.8973], ["O", 0.7111, 0.0461, 0.2361], ["O", 0.2928, 0.7982, 0.4564], ["O", 0.2103, 0.0114, 0.14], ["Al", 0.7541, 0.4923, 0.5389], ["Al", 0.4538, 0.2323, 0.3059], ["O", 0.0512, 0.59, 0.028], ["Al", 0.9091, 0.9622, 0.8717], ["Al", 0.2046, 0.4973, 0.7431], ["O", 0.8275, 0.9293, 0.0172], ["Al", 0.2983, 0.7543, 0.7758], ["O", 0.4544, 0.3186, 0.4615], ["Al", 0.8647, 0.2887, 0.0936], ["Al", 0.8806, 0.3098, 0.4233], ["O", 0.7577, 0.5595, 0.3979], ["O", 0.2226, 0.7377, 0.0839], ["Al", 0.4183, 0.0617, 0.6929], ["O", 0.9348, 0.1514, 0.1491], ["Al", 0.8502, 0.0116, 0.1537], ["O", 0.4331, 0.6853, 0.7225], ["O", 0.2097, 0.8112, 0.6579], ["O", 0.5006, 0.9245, 0.3206], ["Al", 0.4533, 0.9539, 0.9407], ["O", 0.5904, 0.5628, 0.815], ["Al", 0.2373, 0.3401, 0.1563], ["O", 0.4069, 0.2333, 0.0107], ["Al", 0.1406, 0.6937, 0.9561], ["O", 0.797, 0.4382, 0.8142], ["Al", 0.6394, 0.0873, 0.8724], ["Al", 0.0108, 0.5071, 0.5952], ["O", 0.7818, 0.0481, 0.8118], ["O", 0.3599, 0.4754, 0.6338], ["O", 0.1524, 0.8381, 0.8836], ["O", 0.716, 0.2287, 0.0881], ["Al", 0.3319, 0.1196, 0.1095], ["Al", 0.3238, 0.4043, 0.4927], ["O", 0.1454, 0.5898, 0.5978], ["O", 0.0747, 0.7144, 0.3666], ["O", 0.5161, 0.0074, 0.8012], ["O", 0.2441, 0.4821, 0.3873], ["O", 0.4327, 0.8998, 0.092], ["Al", 0.5134, 0.6935, 0.8746], ["Al", 0.1424, 0.7309, 0.5161], ["O", 0.1044, 0.3905, 0.231], ["O", 0.3863, 0.2047, 0.7471], ["O", 0.0003, 0.9988, 0.732], ["Al", 0.8011, 0.1132, 0.6671], ["Sm", 0.6295, 0.9941, 0.4604], ["O", 0.2637, 0.0222, 0.6847], ["Al", 0.7691, 0.4998, 0.2498], ["Al", 0.1783, 0.9619, 0.9888], ["Al", 0.2805, 0.9356, 0.5505], ["O", 0.8689, 0.5669, 0.6178], ["O", 0.0059, 0.8026, 0.5825], ["O", 0.1882, 0.2383, 0.0427], ["O", 0.2147, 0.6272, 0.8323], ["O", 0.9496, 0.916, 0.241], ["O", 0.1423, 0.2035, 0.8246], ["O", 0.5604, 0.3828, 0.6893], ["Al", 0.4222, 0.7995, 0.367], ["Al", 0.0607, 0.8555, 0.7302], ["O", 0.603, 0.1841, 0.3876], ["Al", 0.7013, 0.6986, 0.4787], ["Al", 0.5803, 0.6984, 0.2378], ["O", 0.9825, 0.4313, 0.4595], ["O", 0.0096, 0.2205, 0.4047], ["O", 0.6439, 0.1453, 0.6195], ["Al", 0.9234, 0.3449, 0.7975], ["O", 0.6497, 0.8135, 0.1556], ["O", 0.928, 0.8085, 0.8186], ["O", 0.8174, 0.7986, 0.4087], ["O", 0.3122, 0.0454, 0.9448], ["O", 0.3342, 0.4646, 0.1366], ["O", 0.2936, 0.2302, 0.257], ["O", 0.6182, 0.5532, 0.1992], ["O", 0.568, 0.7269, 0.3968], ["Al", 0.9338, 0.7684, 0.3034], ["Al", 0.9008, 0.5859, 0.0708], ["Al", 0.864, 0.8639, 0.5507], ["Al", 0.6429, 0.403, 0.8444], ["O", 0.4416, 0.987, 0.5526], ["O", 0.0498, 0.4332, 0.7336], ["O", 0.6292, 0.5815, 0.5759], ["O", 0.2959, 0.392, 0.8317], ["O", 0.7492, 0.3403, 0.5194], ["O", 0.0345, 0.0298, 0.9629], ["O", 0.1647, 0.0101, 0.47], ["Al", 0.6005, 0.2695, 0.5324], ["Al", 0.5099, 0.5562, 0.6736], ["O", 0.4702, 0.6388, 0.0215], ["O", 0.4683, 0.1065, 0.2], ["Al", 0.5651, 0.2686, 0.034], ["Al", 0.6786, 0.214, 0.2436], ["Al", 0.7274, 0.8037, 0.0167], ["Al", 0.4077, 0.3511, 0.7279], ["Sm", 0.1061, 0.145, 0.629], ["Sm", 0.7824, 0.6664, 0.7798], ["O", 0.6372, 0.7925, 0.8867], ["O", 0.5459, 0.3172, 0.2039]]}, "run_times": ["r²SCAN and HSE06 on the channel's crystal in our DFT code (4 atoms): 11 s on 16 vCPUs (Intel Xeon).", "melt and quench of the insulator on the channel with PET-MAD, 10 runs (302 atoms): 1,101 to 1,780 s each on 16 vCPUs (AMD EPYC, Intel Xeon).", "r²SCAN relaxation of the stack in our DFT code, 10 runs (392 atoms): 353 to 1,156 s each on 16 vCPUs (AMD EPYC, Intel Xeon).", "melt, quench and vibrations of the glass with PET-MAD, on its energy's gradient, 6 runs (120 atoms): 3,645 to 3,786 s each on 4 vCPUs (AMD EPYC).", "r²SCAN relaxation of the glass in our DFT code, 6 runs (120 atoms): 88 to 318 s each on 16 vCPUs (AMD EPYC).", "levels of the glass in our DFT code, once with HSE06 and twice with dielectric-dependent PBE0, 6 runs (120 atoms): 152 to 267 s each on 16 vCPUs (AMD EPYC, Intel Xeon)."]}